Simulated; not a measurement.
{"formula": "Y2Pd4Pt2B", "space_group": "I4/mmm", "property": "plasma frequency and Fermi velocity", "method": {"name": "r²SCAN", "program": "The DFT code and BoltzTraP2 26.3.1", "known_error": "In our tests on 28 metals, its plasma frequencies missed the measured ones by 13% in the median and were mostly too high, most of all in the magnets Fe and FeSn, at 1.7 and 2.6 times the measured."}, "notes": ["BoltzTraP2 interpolated the bands from 834 irreducible k-points. The sums over the Fermi surface are at 300 K, without spin–orbit coupling. The plasma frequency is Drude's, unscreened. All electrons are taken to have one mean free path λ, which isn't calculated. Correlations that make electrons heavier are left out."], "structure": {"cell": {"a": 5.921, "c": 8.332}, "sites": [["Y", "4d", 0, 0.5, 0.25], ["Pd", "8h", 0.2595, 0.2595, 0], ["Pt", "4e", 0, 0, 0.2506], ["B", "2a", 0, 0, 0]], "relaxed_in": "r²SCAN", "starting_structure": "a calculated one from the Alexandria database"}, "values": {"plasma_frequency_eV": 3.24, "rms_fermi_velocity_1e5_m_per_s": 3.7, "resistivity_times_mean_free_path_1e-16_ohm_m2": 19.7, "lowest_plasma_frequency_eV": 2.75, "highest_plasma_frequency_eV": 3.46, "resistivity_times_mean_free_path_along_best_axis_1e-16_ohm_m2": 17.4, "resistivity_times_mean_free_path_along_worst_axis_1e-16_ohm_m2": 27.0}, "ground_state": {"method": "r²SCAN", "program": "dft", "energy_above_hull_meV_per_atom": 0, "magnetic_order": "none"}, "notes_on_the_results": {"notes": ["The plasma frequency is 3.46 eV in the ab plane and 2.75 along c, with a root mean square of 3.24. On their own k-mesh, these sums have 0.48 states per eV and atom at the Fermi level.", "The resistivity times λ is 17.4 × 10⁻¹⁶ Ω m² in the ab plane and 27.0 along c, with a harmonic mean of 19.7."]}, "run_times": {"this_property": ["r²SCAN single point with band energies, 2 runs (9 atoms, 7×7×7 k-mesh): 19 s (bands at 59 k-points) and 27 s (bands at 126 k-points) on 4 vCPUs (AMD EPYC).", "r²SCAN single point with band energies, 5 runs (9 atoms, 7×7×7 k-mesh): from 12 s (bands at 320 k-points) to 17 s (bands at 834 k-points) on 16 vCPUs (AMD EPYC), summing to 72 s.", "BoltzTraP2, band interpolation and Boltzmann transport, 4 runs (9 atoms, 4 bands): from 4 s (59 irreducible k-points) to 6 s (834 irreducible k-points) on 4 vCPUs (AMD EPYC), summing to 19 s.", "Together these used 24 vCPU-minutes."]}}